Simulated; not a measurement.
{"formula": "Ba2FeS3", "space_group": "Pnma", "property": "altermagnetism and spin splitting", "method": {"name": "r²SCAN+rVV10", "program": "dft", "known_error": "Its classing of a given order agreed with a second analysis for all 137 antiferromagnets in our tests, so it is as sure as the calculated order and structure."}, "notes": ["The remaining notes are on the crystal's structure and ground state.", "r²SCAN's large moments can open a gap in a chalcogenide or pnictide of Fe, Co or Ni that is really a metal, as FeSe is, though a real gap may also be over twice as wide.", "r²SCAN+rVV10 can choose the wrong magnetic order, or give one to a crystal that really has none.", "r²SCAN puts the magnetic metals Cr, Fe and Co too low in energy beside many of their compounds, so this crystal's energy above the hull may be too high."], "values": {"is_altermagnet": false, "largest_spin_moment_within_a_sphere_μB": 3.19, "best_other_order_less_best_altermagnet_meV_per_magnetic_atom": -28}, "structure": {"cell": {"a": 12.132, "b": 4.218, "c": 12.316}, "sites": [["Ba", "4c", 0.0109, 0.25, 0.1735], ["Ba", "4c", 0.1737, 0.25, 0.5232], ["Fe", "4c", 0.2562, 0.25, 0.8032], ["S", "4c", 0.1357, 0.25, 0.9474], ["S", "4c", 0.2723, 0.25, 0.2171], ["S", "4c", 0.4394, 0.25, 0.8598]], "relaxed_in": "r²SCAN+rVV10", "starting_structure": "a calculated one from the Open Quantum Materials Database"}, "ground_state": {"method": "r²SCAN+rVV10", "program": "dft", "energy_above_hull_meV_per_atom": 10, "magnetic_order": "antiferromagnetic"}, "notes_on_the_results": {"notes": ["In the calculated order, spins are opposed in all of the Fe–Fe pairs at 4.22 Å. The real crystal's pattern can be another.", "It isn't an altermagnet, since a translation takes one spin's atoms to the other's, which makes the two spins' bands the same at every k-point. Of the orders that were searched, the best altermagnet lies 28 meV per Fe higher. That compares the best order of each sort on the structure and k-points of the search's rougher runs, and so leaves out what each gains by relaxing."]}}